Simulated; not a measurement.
{"formula": "MnZrF6·5H2O", "space_group": "C2", "property": "Bader charges", "method": {"name": "r²SCAN+U+rVV10 (U = 1.7 eV on Mn), with Bader's analysis of the density", "program": "our DFT code", "known_error": "In our tests on over 100 crystals, our DFT code's and VASP's mean charges of an element differed by 0.01 e in the median, and by about 0.3 e at most, in perchlorates, where our DFT code's match a calculation with all the electrons."}, "notes": ["Sites are numbered by element in the order of the structure's list, and are given only where an element's atoms differ by 0.05 e or more.", "A Bader charge is not an oxidation state: in a salt it's usually smaller, and in an alloy it also counts how the atoms share the space.", "Our own script averages the atoms' charges, and gives any maximum of the density on a bond between two like atoms of a non-metal or metalloid to those atoms.", "The remaining notes are on the crystal's structure and ground state.", "In our tests on five chlorides and bromides, the gap in r²SCAN with a U was up to 1.5 eV too narrow. We have tested no fluoride, whose gap may be several eV too narrow.", "r²SCAN+U+rVV10 can choose the wrong magnetic order, or give one to a crystal that really has none."], "structure": {"cell": {"a": 15.563, "b": 7.482, "c": 8.67, "beta": 122.87}, "sites": [["Mn", "4c", 0.2284, 0.0005, 0.771], ["Zr", "2a", 0, 0.2499, 0], ["Zr", "2a", 0, 0.7515, 0], ["O", "4c", 0.1226, 0.488, 0.503], ["O", "4c", 0.1286, 0.7693, 0.7163], ["O", "4c", 0.128, 0.2261, 0.7118], ["O", "4c", 0.2061, 0.9988, 0.5087], ["O", "4c", 0.2449, 0.5004, 0.9465], ["H", "4c", 0.0659, 0.2133, 0.7157], ["H", "4c", 0.0675, 0.7906, 0.7211], ["H", "4c", 0.076, 0.4896, 0.3689], ["H", "4c", 0.1145, 0.3109, 0.6128], ["H", "4c", 0.1143, 0.6031, 0.5467], ["H", "4c", 0.1407, 0.9762, 0.3959], ["H", "4c", 0.1694, 0.6789, 0.812], ["H", "4c", 0.1943, 0.0018, 0.0613], ["H", "4c", 0.2064, 0.3931, 0.8783], ["H", "4c", 0.239, 0.4908, 0.515], ["F", "4c", 0.0097, 0.5014, 0.1435], ["F", "4c", 0.0203, 0.1839, 0.2437], ["F", "4c", 0.0248, 0.8187, 0.2484], ["F", "4c", 0.0897, 1.0003, 0.0683], ["F", "4c", 0.1501, 0.6866, 0.1136], ["F", "4c", 0.1503, 0.315, 0.1129]], "relaxed_in": "r²SCAN+U+rVV10 (U = 1.7 eV on Mn)", "starting_structure": "a calculated one from the Materials Project"}, "values": {"mean_charges_e": {"Mn": 1.64, "Zr": 2.89, "O": -1.28, "H": 0.65, "F": -0.77}, "charges_of_unlike_sites_e": {"O1": -1.26, "O2": -1.29, "O3": -1.31, "O4": -1.28, "O5": -1.27}, "mean_basin_volumes_Å3": {"Mn": 10.3, "Zr": 9.2, "O": 18.1, "H": 1.6, "F": 13.9}}, "ground_state": {"method": "r²SCAN+U+rVV10", "program": "our DFT code", "energy_above_hull_meV_per_atom": 0, "magnetic_order": "antiferromagnetic"}, "run_times": {"this_property": ["Our DFT code, r²SCAN+U+rVV10 single point with Bader charges (46 atoms, 120 k-points, spin-polarised): 2.2 min on 16 vCPUs (AMD EPYC)."]}}